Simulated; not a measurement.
{"formula": "TaCl3", "space_group": "C2/m", "property": "relaxed structure and ground state", "method": {"name": "r²SCAN+D3", "program": "dft", "in_general": "The crystal is relaxed with density functional theory in a plane-wave PAW code, using r²SCAN+D3, with spin. That is r²SCAN, a meta-GGA functional, with the D3(BJ) correction for dispersion forces. DFT starts from a learned potential's guess (PET-MAD or PET-OMat) where that lies near the starting structure, and from the starting structure too where the guess goes far. A few collinear magnetic orders are tried wherever a moment survives, and the relaxation keeps the starting symmetry unless such an order lowers it. All this is at 0 K, for perfectly ordered crystals, without zero-point energy, spin–orbit coupling or a Hubbard U. D3 adds an attraction between pairs of atoms, whose strength goes by their elements and their numbers of neighbours. It is used with Becke–Johnson damping and without its three-body term. D4 has one, but its pair terms differ too, since they depend on charges and have other fitted numbers. In the binding between layers, chains or molecules, that difference outweighed the triples in about half of 38 crystals that we compared. For some elements the pairs' strength can change abruptly with the number of neighbours, which put steps of up to 75 meV per atom in the energies of their measured crystals as we scaled the cells. Such steps turned up with Cr, Mn, Fe, Co, Ni, Ge, Mo, Tc, Ru, Pd, In, Sn, W, Re, Tl and Pb, though seldom with some of them.", "caveats": ["We have no measured structure of TaCl₃. This layered one is hypothetical, and may not be the solid that was measured."]}, "structure": {"cell": {"a": 6.153, "b": 9.83, "c": 6.385, "beta": 106.51}, "sites": [["Ta", "4g", 0, 0.1326, 0], ["Cl", "4i", 0.256, 0, 0.2797], ["Cl", "8j", 0.2381, 0.3308, 0.2201]], "relaxed_in": "r²SCAN+D3", "starting_structure": "a calculated one from the Alexandria database", "before_relaxation": {"space_group": "C2/m", "cell": {"a": 6.27, "b": 9.908, "c": 7.111, "beta": 105.27}, "sites": [["Ta", "4g", 0, 0.1333, 0], ["Cl", "4i", 0.2424, 0, 0.2536], ["Cl", "8j", 0.2338, 0.3306, 0.1957]]}}, "values": {"volume_Å3_per_atom": 23.14, "density_g_per_cm3": 5.15, "formation_energy_eV_per_atom": -1.481, "band_gap_eV": 0.54, "least_direct_gap_eV": 0.62, "magnetic_order": "none"}, "notes_on_the_results": {"notes": ["Relaxed TaCl₃: space group C2/m, 8 atoms in the primitive cell, 23.14 Å³ per atom, 5.15 g/cm³", "Neighbours: Ta has 6 Cl (2 at 2.40, 2 at 2.45 and 2 at 2.60 Å) and 1 Ta at 2.61 Å [TaCl₆ octahedron, angles 81 to 114°]. Cl1 has 2 Ta at 2.40 Å (66° apart). Cl2 has 2 Ta at 2.45 and 2.60 Å (99° apart).", "The strongest bonds, judged by their lengths, form layers, and the shortest contact between those is Cl–Cl at 3.48 Å.", "DFT ends in this structure both from the starting structure and from a learned potential's guess.", "Formation energy: −1.481 eV per atom, from bcc Ta (space group Im-3m) and Cl₂ molecules.", "Magnetism: no moments. No lower state came from starting with parallel or opposed spins.", "Band gap (r²SCAN+D3): 0.54 eV, indirect, from the zone-boundary point k = (0, 1, 0) to a point near k = (0.76, 0, −0.39). The least direct gap is 0.62 eV, at the zone-boundary point k = (0, 1, 0). Here k is in the reciprocal axes of the conventional cell."]}, "run_times": {"this_calculation": ["The learned potential PET-MAD, first guess at the structure, which DFT may not use (8 atoms): 10 s on 4 vCPUs (AMD EPYC).", "r²SCAN+D3 single point, 6 runs (8 atoms): from 3 s (64 k-points, light settings) to 20 s (240 k-points) on 4 vCPUs (AMD EPYC), summing to 77 s.", "r²SCAN+D3 relaxation, 2 runs (8 atoms): 5 s (216 k-points, 2 steps) and 12 s (100 k-points, 9 steps) on 16 vCPUs (AMD EPYC).", "r²SCAN+D3 relaxation, 2 runs (8 atoms): 4 s (60 k-points, 2 steps) and 13 s (48 k-points, 6 steps) on 4 vCPUs (AMD EPYC).", "r²SCAN+D3 single point with band energies (8 atoms, 135 k-points, bands at 195 k-points): 7 s on 16 vCPUs (AMD EPYC).", "r²SCAN+D3 single point with band energies, 2 runs (8 atoms, 135 k-points): 6 s (bands at 24 k-points) and 12 s (bands at 11 k-points) on 4 vCPUs (AMD EPYC).", "s-dftd3, D3 dispersion energies at several volumes (8 atoms): 1 s on 4 vCPUs (AMD EPYC).", "Together these used 15 vCPU-minutes."]}}